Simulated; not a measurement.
{"material": "Ir on diamond(110)", "family": "contacts to diamond", "design": {"semiconductor": "diamond", "face": "(110)", "contact": "Ir", "termination": null}, "name": "Ir on diamond(110)", "semiconductor": "diamond", "semiconductor_face": "(110)", "contact": "Ir", "contact_structure": "fcc", "contact_space_group": "Fm-3m", "spin": "none, so any magnetic order is left out", "terminating_element": null, "segregated_element": null, "method": "Periodic cells of alternating semiconductor and contact, each with two interfaces and its own orientation of the contact, which takes the strain. The learned potential PET-MAD chose each cell's endings and arrangement. Our DFT code then relaxed all but the semiconductor's middle in r²SCAN (PAW, 480 eV). A barrier joins r²SCAN's Fermi level to the bulk's HSE06 band edges through the electrostatic potential in that middle, with spin–orbit coupling in the valence edge. It and the interface energy are means of the cell's two interfaces. The interface energy is against the bulk semiconductor and the strained contact, whose strain energy is the learned potential's, at the chemical potentials given, which are in the middle of any range that is left free, and against the pure element for any added atoms. That with no reservoir has each cell at the potentials that favour it least, of those that the two crystals allow. A relaxation has settled once its forces are under 0.12 eV/Å and the next step promises under 0.03 eV, or once they are under 0.35 eV/Å and two steps have gained under 0.03 eV.", "check_against_measurements": {"summary": "This method failed its comparison with measurements on such contacts. Against published hole barriers of 38 contacts on bare or terminated diamond, it was 0.62 eV off (root mean square), and 0.31 eV too high on average. The difference between two contacts or terminations was 0.66 eV off, which ties with the 0.67 eV of predicting none. Compounds and interface energies are unchecked. That comparison came before terminated faces were made to keep their order, and a rerun of most of those cases was no better. The calculated gap is 5.30 eV, against a measured 5.47 (as quoted by Baumann and Nemanich, Journal of Applied Physics 83, 2072, 1998). So these values are this method's, and aren't known to be a real contact's.", "properties": {}}, "notes": ["with one cell, the barrier is that of the arrangement found, and another search could give a different one", "every interface is clean and at 0 K; the search lets the outer 3 to 4 Å of each crystal mix, which for a reactive metal can take up most or all of the contact, as that may be only 11 Å thick", "the search is short and can miss the lowest arrangement, and the barriers have no image lowering or band bending", "the k-mesh is shifted to leave out the zone's centre, so states at a band's very edge aren't sampled; a negative barrier means that the Fermi level lies in the band, and its size is rough", "VASP supplied the band edges' small steps from the k-mesh to the true extrema, and the spin–orbit shift"], "electron_barrier_eV": 4.1, "hole_barrier_eV": 1.2, "hse06_band_gap_eV": 5.3, "interface_energy_J_per_m2": 4.18, "interface_energy_with_no_reservoir_J_per_m2": 4.18, "values_are": "means over the cells", "cells_without_a_result": 0, "barrier_standard_error_eV": 0.14, "barrier_standard_error_is": "from the 0.14 eV by which such a contact's cells usually scatter", "chemical_potentials_against_the_elements_eV": {"C": 0.0, "Ir": 0.0}, "cells": [{"contact_face": "(100)", "contact_strains_percent": [3.5, -2.4], "area_angstrom2": 44.8, "formula": "C130Ir42", "electron_barrier_eV": 4.1, "hole_barrier_eV": 1.2, "interface_energy_J_per_m2": 4.18, "k_mesh": [4, 4, 1], "largest_force_eV_per_angstrom": 0.165, "relaxation_settled": true, "thickest_mixed_layer_angstrom": 0.0, "contact_atoms": 42, "contact_atoms_over_3.6_angstrom_from_the_semiconductors": 30, "structure_from_the_learned_potential": {"lattice_angstrom": [[-5.035, 3.561, 0.0], [-2.518, -7.121, 0.0], [-2.511, -0.279, 30.281]], "species": ["Ir", "Ir", "Ir", "Ir", "Ir", "Ir", "Ir", "Ir", "Ir", "Ir", "Ir", "Ir", "C", "C", "C", "C", "C", "C", "C", "C", "C", "C", "C", "C", "C", "C", "C", "C", "C", "C", "C", "C", "C", "C", "C", "C", "C", "C", "C", "C", "C", "C", "C", "C", "C", "C", "C", "C", "C", "C", "C", "C", "C", "C", "C", "C", "C", "C", "C", "C", "C", "C", "C", "C", "C", "C", "C", "C", "C", "C", "C", "C", "C", "C", "C", "C", "C", "C", "C", "C", "C", "C", "C", "C", "C", "C", "C", "C", "C", "C", "C", "C", "C", "C", "C", "C", "C", "C", "C", "C", "C", "C", "C", "C", "C", "C", "C", "C", "C", "C", "C", "C", "C", "C", "C", "C", "C", "C", "C", "C", "C", "C", "C", "C", "C", "C", "C", "C", "C", "C", "C", "C", "C", "C", "C", "C", "C", "C", "C", "C", "C", "C", "Ir", "Ir", "Ir", "Ir", "Ir", "Ir", "Ir", "Ir", "Ir", "Ir", "Ir", "Ir", "Ir", "Ir", "Ir", "Ir", "Ir", "Ir", "Ir", "Ir", "Ir", "Ir", "Ir", "Ir", "Ir", "Ir", "Ir", "Ir", "Ir", "Ir"], "cartesian_positions_angstrom": [[-3.232, -5.4, -11.967], [-5.61, -0.597, -11.958], [-4.417, -2.987, -11.955], [-1.882, -1.77, -11.882], [-4.463, 2.883, -11.88], [-3.159, 0.549, -11.851], [-2.536, -3.649, -10.213], [-6.314, -2.362, -10.192], [-5.001, -4.676, -9.98], [-5.09, 1.142, -9.917], [-1.174, -0.014, -9.918], [-3.895, -1.328, -9.819], [-5.036, -3.552, -8.165], [-2.509, -3.463, -8.177], [-6.315, -2.738, -8.167], [-3.792, -2.646, -8.154], [-2.527, 0.03, -8.141], [-3.786, 0.872, -8.123], [-1.202, -2.725, -8.119], [-2.571, -7.066, -8.087], [-4.986, 0.012, -8.086], [-1.288, 0.844, -8.044], [-2.521, -4.446, -6.969], [-6.299, -1.771, -6.956], [-3.794, -5.29, -6.928], [-1.244, -1.77, -6.928], [-3.773, 1.81, -6.923], [-2.526, -0.923, -6.93], [-5.041, -4.438, -6.921], [-5.039, 2.653, -6.919], [-5.021, -0.937, -6.915], [-3.777, -1.791, -6.897], [-2.526, 0.001, -5.671], [-3.783, 0.894, -5.66], [-2.503, -3.563, -5.671], [-2.52, -7.111, -5.66], [-1.254, -2.668, -5.657], [-6.294, -2.671, -5.672], [-5.032, -3.555, -5.654], [-1.267, 0.891, -5.661], [-5.039, -0.0, -5.662], [-3.764, -2.68, -5.65], [-3.776, 1.784, -4.399], [-2.512, -4.452, -4.408], [-5.036, 2.674, -4.406], [-1.262, -1.772, -4.4], [-3.77, -5.342, -4.408], [-6.292, -1.782, -4.41], [-2.523, -0.888, -4.407], [-5.034, -0.888, -4.406], [-5.032, -4.453, -4.4], [-3.778, -1.782, -4.399], [-2.518, 0.0, -3.147], [-3.777, -2.67, -3.147], [-5.036, -3.561, -3.147], [-3.777, 0.89, -3.147], [0.0, 0.0, -3.147], [-1.259, -2.67, -3.147], [-2.518, -3.561, -3.147], [-1.259, 0.89, -3.147], [-5.036, 0.0, -3.147], [-6.294, -2.67, -3.147], [-3.777, -5.341, -1.888], [-2.518, -0.89, -1.888], [-3.777, -1.78, -1.888], [-5.036, -4.451, -1.888], [-6.294, -1.78, -1.888], [-5.036, 2.67, -1.888], [-1.259, -1.78, -1.888], [-2.518, -4.451, -1.888], [-3.777, 1.78, -1.888], [-5.036, -0.89, -1.888], [-2.518, -3.561, -0.629], [-1.259, 0.89, -0.629], [-2.518, 0.0, -0.629], [-3.777, -2.67, -0.629], [-5.036, 0.0, -0.629], [-6.294, -2.67, -0.629], [0.0, 0.0, -0.629], [-1.259, -2.67, -0.629], [-5.036, -3.561, -0.629], [-3.777, 0.89, -0.629], [-1.259, -1.78, 0.629], [-2.518, -4.451, 0.629], [-3.777, -5.341, 0.629], [-2.518, -0.89, 0.629], [-3.777, 1.78, 0.629], [-5.036, -0.89, 0.629], [-6.294, -1.78, 0.629], [-5.036, 2.67, 0.629], [-3.777, -1.78, 0.629], [-5.036, -4.451, 0.629], [0.0, 0.0, 1.888], [-1.259, -2.67, 1.888], [-2.518, -3.561, 1.888], [-1.259, 0.89, 1.888], [-5.036, -3.561, 1.888], [-3.777, 0.89, 1.888], [-5.036, 0.0, 1.888], [-6.294, -2.67, 1.888], [-2.518, 0.0, 1.888], [-3.777, -2.67, 1.888], [-6.294, -1.78, 3.147], [-5.036, 2.67, 3.147], [-1.259, -1.78, 3.147], [-2.518, -4.451, 3.147], [-3.777, -1.78, 3.147], [-5.036, -4.451, 3.147], [-3.777, 1.78, 3.147], [-5.036, -0.89, 3.147], [-3.777, -5.341, 3.147], [-2.518, -0.89, 3.147], [-6.293, -2.673, 4.404], [-2.525, -7.109, 4.391], [-3.789, 0.891, 4.399], [-2.523, -3.569, 4.401], [-2.532, 0.004, 4.404], [-5.037, -3.564, 4.408], [-1.273, 0.89, 4.404], [-3.781, -2.679, 4.4], [-5.048, -0.004, 4.404], [-1.269, -2.67, 4.411], [-5.035, 2.682, 5.637], [-3.788, 1.828, 5.648], [-6.295, -1.789, 5.67], [-3.775, -1.763, 5.664], [-5.04, -0.918, 5.669], [-1.254, -1.748, 5.673], [-2.507, -4.497, 5.679], [-2.537, -0.894, 5.679], [-5.033, -4.454, 5.695], [-3.781, -5.348, 5.704], [-2.488, -3.504, 6.791], [-3.724, -2.727, 6.833], [-3.833, 0.896, 6.835], [-5.022, 0.024, 6.864], [-2.578, 0.064, 6.873], [-5.02, 3.531, 6.898], [-1.244, -2.695, 6.89], [-6.296, -2.683, 6.914], [-1.266, 0.792, 6.918], [-5.016, -3.494, 6.914], [-4.909, 2.173, 8.533], [-3.765, -0.305, 8.653], [-2.614, -2.699, 8.678], [-6.334, -1.604, 8.76], [-5.025, -3.914, 8.934], [-3.772, -6.193, 8.958], [-5.673, 0.299, 10.6], [-4.361, -2.04, 10.63], [-1.912, -0.943, 10.636], [-3.22, 1.437, 10.699], [-6.94, -3.299, 10.706], [-3.083, -4.444, 10.718], [-2.522, -2.678, 12.596], [-6.28, -1.5, 12.595], [-5.032, -3.877, 12.571], [-1.271, 0.881, 12.592], [-5.054, 2.063, 12.59], [-3.788, -0.319, 12.6], [-3.152, -4.472, 14.517], [-6.931, -3.278, 14.516], [-3.157, 1.476, 14.512], [-1.904, -0.887, 14.517], [-5.671, 0.28, 14.516], [-4.403, -2.112, 14.512], [-1.277, 0.881, 16.454], [-5.062, 2.065, 16.436], [-3.785, -0.32, 16.434], [-2.52, -2.677, 16.432], [-6.289, -1.501, 16.441], [-5.036, -3.878, 16.44]]}, "structure_relaxed_in_r2scan": {"lattice_angstrom": [[-5.035, 3.561, 0.0], [-2.518, -7.121, 0.0], [-2.541, -0.322, 30.188]], "species": ["Ir", "Ir", "Ir", "Ir", "Ir", "Ir", "Ir", "Ir", "Ir", "Ir", "Ir", "Ir", "C", "C", "C", "C", "C", "C", "C", "C", "C", "C", "C", "C", "C", "C", "C", "C", "C", "C", "C", "C", "C", "C", "C", "C", "C", "C", "C", "C", "C", "C", "C", "C", "C", "C", "C", "C", "C", "C", "C", "C", "C", "C", "C", "C", "C", "C", "C", "C", "C", "C", "C", "C", "C", "C", "C", "C", "C", "C", "C", "C", "C", "C", "C", "C", "C", "C", "C", "C", "C", "C", "C", "C", "C", "C", "C", "C", "C", "C", "C", "C", "C", "C", "C", "C", "C", "C", "C", "C", "C", "C", "C", "C", "C", "C", "C", "C", "C", "C", "C", "C", "C", "C", "C", "C", "C", "C", "C", "C", "C", "C", "C", "C", "C", "C", "C", "C", "C", "C", "C", "C", "C", "C", "C", "C", "C", "C", "C", "C", "C", "C", "Ir", "Ir", "Ir", "Ir", "Ir", "Ir", "Ir", "Ir", "Ir", "Ir", "Ir", "Ir", "Ir", "Ir", "Ir", "Ir", "Ir", "Ir", "Ir", "Ir", "Ir", "Ir", "Ir", "Ir", "Ir", "Ir", "Ir", "Ir", "Ir", "Ir"], "cartesian_positions_angstrom": [[-3.195, -5.372, -11.938], [-5.613, -0.579, -11.916], [-4.398, -2.967, -11.915], [-1.881, -1.757, -11.882], [-4.428, 2.903, -11.88], [-3.148, 0.569, -11.848], [-2.527, -3.631, -10.181], [-6.294, -2.351, -10.179], [-4.984, -4.673, -9.994], [-5.05, 1.189, -9.923], [-1.156, 0.011, -9.95], [-3.869, -1.3, -9.851], [-5.034, -3.548, -8.16], [-2.502, -3.471, -8.148], [-6.307, -2.726, -8.147], [-3.78, -2.642, -8.148], [-2.53, 0.021, -8.124], [-3.782, 0.871, -8.104], [-1.189, -2.737, -8.123], [-2.565, -7.054, -8.088], [-4.978, 0.004, -8.074], [-1.292, 0.844, -8.051], [-2.518, -4.446, -6.96], [-6.298, -1.772, -6.948], [-3.793, -5.287, -6.934], [-1.241, -1.775, -6.934], [-3.775, 1.809, -6.926], [-2.52, -0.919, -6.93], [-5.038, -4.436, -6.919], [-5.04, 2.656, -6.928], [-5.022, -0.937, -6.911], [-3.777, -1.787, -6.892], [-2.515, 0.0, -5.667], [-3.776, 0.891, -5.663], [-2.512, -3.564, -5.668], [-2.521, -7.113, -5.665], [-1.254, -2.679, -5.668], [-6.299, -2.668, -5.67], [-5.038, -3.553, -5.66], [-1.26, 0.897, -5.667], [-5.033, -0.005, -5.66], [-3.771, -2.682, -5.653], [-3.777, 1.781, -4.404], [-2.517, -4.455, -4.408], [-5.037, 2.671, -4.408], [-1.258, -1.781, -4.408], [-3.779, -5.338, -4.407], [-6.295, -1.78, -4.408], [-2.516, -0.891, -4.405], [-5.032, -0.894, -4.403], [-5.039, -4.448, -4.405], [-3.772, -1.784, -4.403], [-2.518, 0.0, -3.147], [-3.777, -2.67, -3.147], [-5.036, -3.561, -3.147], [-3.777, 0.89, -3.147], [0.0, 0.0, -3.147], [-1.259, -2.67, -3.147], [-2.518, -3.561, -3.147], [-1.259, 0.89, -3.147], [-5.036, 0.0, -3.147], [-6.294, -2.67, -3.147], [-3.777, -5.341, -1.888], [-2.518, -0.89, -1.888], [-3.777, -1.78, -1.888], [-5.036, -4.451, -1.888], [-6.294, -1.78, -1.888], [-5.036, 2.67, -1.888], [-1.259, -1.78, -1.888], [-2.518, -4.451, -1.888], [-3.777, 1.78, -1.888], [-5.036, -0.89, -1.888], [-2.518, -3.561, -0.629], [-1.259, 0.89, -0.629], [-2.518, 0.0, -0.629], [-3.777, -2.67, -0.629], [-5.036, 0.0, -0.629], [-6.294, -2.67, -0.629], [0.0, 0.0, -0.629], [-1.259, -2.67, -0.629], [-5.036, -3.561, -0.629], [-3.777, 0.89, -0.629], [-1.259, -1.78, 0.629], [-2.518, -4.451, 0.629], [-3.777, -5.341, 0.629], [-2.518, -0.89, 0.629], [-3.777, 1.78, 0.629], [-5.036, -0.89, 0.629], [-6.294, -1.78, 0.629], [-5.036, 2.67, 0.629], [-3.777, -1.78, 0.629], [-5.036, -4.451, 0.629], [0.0, 0.0, 1.888], [-1.259, -2.67, 1.888], [-2.518, -3.561, 1.888], [-1.259, 0.89, 1.888], [-5.036, -3.561, 1.888], [-3.777, 0.89, 1.888], [-5.036, 0.0, 1.888], [-6.294, -2.67, 1.888], [-2.518, 0.0, 1.888], [-3.777, -2.67, 1.888], [-6.294, -1.78, 3.147], [-5.036, 2.67, 3.147], [-1.259, -1.78, 3.147], [-2.518, -4.451, 3.147], [-3.777, -1.78, 3.147], [-5.036, -4.451, 3.147], [-3.777, 1.78, 3.147], [-5.036, -0.89, 3.147], [-3.777, -5.341, 3.147], [-2.518, -0.89, 3.147], [-6.292, -2.675, 4.403], [-2.522, -7.11, 4.395], [-3.78, 0.893, 4.402], [-2.515, -3.567, 4.407], [-2.522, 0.008, 4.41], [-5.029, -3.559, 4.408], [-1.264, 0.892, 4.409], [-3.771, -2.677, 4.407], [-5.039, -0.0, 4.405], [-1.263, -2.67, 4.412], [-5.032, 2.677, 5.631], [-3.785, 1.829, 5.644], [-6.291, -1.791, 5.663], [-3.77, -1.762, 5.669], [-5.034, -0.918, 5.666], [-1.253, -1.749, 5.67], [-2.501, -4.5, 5.679], [-2.533, -0.894, 5.68], [-5.03, -4.454, 5.687], [-3.777, -5.343, 5.7], [-2.483, -3.506, 6.794], [-3.731, -2.734, 6.827], [-3.834, 0.901, 6.815], [-5.021, 0.025, 6.839], [-2.589, 0.072, 6.873], [-5.03, 3.528, 6.886], [-1.236, -2.686, 6.868], [-6.297, -2.686, 6.902], [-1.272, 0.8, 6.886], [-5.023, -3.505, 6.89], [-4.948, 2.144, 8.563], [-3.814, -0.358, 8.657], [-2.638, -2.731, 8.706], [-6.36, -1.602, 8.758], [-5.046, -3.923, 8.918], [-3.782, -6.209, 8.919], [-5.68, 0.277, 10.591], [-4.397, -2.058, 10.626], [-1.91, -0.959, 10.625], [-3.216, 1.418, 10.652], [-6.95, -3.317, 10.656], [-3.12, -4.472, 10.682], [-2.539, -2.698, 12.556], [-6.298, -1.514, 12.558], [-5.055, -3.895, 12.541], [-1.294, 0.851, 12.553], [-5.069, 2.035, 12.552], [-3.789, -0.336, 12.556], [-3.153, -4.495, 14.457], [-6.946, -3.299, 14.466], [-3.183, 1.456, 14.472], [-1.928, -0.913, 14.471], [-5.683, 0.26, 14.464], [-4.407, -2.129, 14.46], [-1.28, 0.855, 16.386], [-5.073, 2.034, 16.372], [-3.796, -0.344, 16.375], [-2.544, -2.703, 16.376], [-6.301, -1.515, 16.377], [-5.042, -3.893, 16.378]]}}], "run_times": ["structure search with the learned potential PET-MAD, 4 runs (141 to 204 atoms): 765 to 1,643 s each on 16 vCPUs (AMD EPYC).", "r²SCAN relaxation in our DFT code (172 atoms): 237 s on 16 vCPUs (AMD EPYC).", "r²SCAN single point in our DFT code (172 atoms): 358 s on 16 vCPUs (AMD EPYC)."]}